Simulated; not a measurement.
{"guest": "Cu", "face": "Ir(111)", "about": "Cu in place of Ir, from the face inwards. That bears on whether it gathers at the face of a growing film of Ir, or is buried in it. The face was cut from the crystal with a = 3.86 Å.", "method": "Plane-wave PAW DFT in VASP 6.6.1, with its usual datasets at 450 eV. rev-vdW-DF2 made the structures, from the proposals of the learned potential PET-MAD. RPBE, BEEF-vdW and r²SCAN+rVV10 are single points on those, with all lengths scaled to each one's own lattice. The face is an ideal one, in a small cell with no other defect, and energies are electronic unless they say otherwise. The slab is Ir54, 11.1 Å thick with its lowest 18 atoms held, in a cell of 0.58 nm² by 24.6 Å. Its k-mesh is 3×3 for structures and 4×4 shifted for energies, which are extrapolated from a Gaussian smearing of 0.2 eV, and have a dipole correction. The slab's runs have no spin, and each state was tested for a magnet from one start in rev-vdW-DF2. Against rev-vdW-DF2's, lengths are +0.7% in RPBE, +0.6% in BEEF-vdW, -0.4% in r²SCAN+rVV10. The guest is counted from solid Cu, and the atom that it replaces from solid Ir.", "search": "One Ir atom was replaced in each of 3 of its planes. At each site, PET-MAD relaxed 32 starts up to 1.5 Å off the site, and DFT the lowest one or two that stayed within 2.4 Å of it and left the other atoms on theirs. Any structure in which whole planes of the film had slid was set aside, even if lower, since these values are for the unfaulted film. The guest may be lower between the atoms, on top of the face, or where a neighbour has filled the site, none of which is sought here, and nor is any barrier.", "known_errors": ["Our check against measurements, mostly quoted ones, had only lone atoms in pure metals, with no halogen and only two on a lattice site. It added the interstitials' zero-point energies. For the deepest H's energy against the enthalpy of solution in the bulk, in 14 cases (H), rev-vdW-DF2 was off by a mean 0.11 eV (24% of their mean size), and by 21% in the changes between them, which met our mark. The first figure is 42% in RPBE, 52% in BEEF-vdW and 23% in r²SCAN+rVV10. For the face's state against the deepest, beside the enthalpy of segregation, in 15 cases (C, S, Si and H), rev-vdW-DF2 was off by a mean 0.29 eV (23% of their mean size), and by 56% in the changes between them, which missed our mark. The first figure is 25% in RPBE, 25% in BEEF-vdW and 30% in r²SCAN+rVV10. Those on a lattice site were off by 0.70 eV (50%) and 0.75 eV (79%), against measurements that we had marked beforehand as weak.", "In random samples, the differences between a case's states and tops moved by a mean 0.01 eV (1% of their mean size) and at most 0.10 eV, in 174 cases, with two more k-points each way in rev-vdW-DF2. Lone atoms' formation energies then moved by a mean 0.01 eV (1% of their mean size) and at most 0.14 eV, in 171 cases. The Bader charges' grid wasn't tested.", "Our DFT code, a second code with its own datasets, differed on the energies between states and tops by a mean 0.02 eV (1% of their mean size) and at most 0.14 eV, in 122 cases, and in r²SCAN+rVV10 by a mean 0.02 eV (1% of their mean size) and at most 0.15 eV, in 122 cases. It didn't repeat the formation energies.", "On lattice sites, a larger slab moved those differences in rev-vdW-DF2 by a mean 0.11 eV (13% of their mean size) and at most 0.53 eV, in 18 cases, and the formation energies by a mean 0.09 eV (5% of their mean size) and at most 0.59 eV, in 20 cases.", "Between the atoms, a larger slab moved those differences in rev-vdW-DF2 by a mean 0.08 eV (4% of their mean size) and at most 0.37 eV, in 9 cases, and the formation energies by a mean 0.05 eV (4% of their mean size) and at most 0.20 eV, in 9 cases.", "With three times the starts, on the same potential, 1 of 119 states and 1 of 15 tops were new or over 0.05 eV lower."], "sites": [{"site_under_the_outermost_atoms_Å": 0.0, "the_guest_lies": "in the site", "formation_energy_eV": {"rev-vdW-DF2": 0.05, "RPBE": 0.06, "BEEF-vdW": 0.03, "r²SCAN+rVV10": 0.07, "range": "0.04 eV, of values near zero", "signs": "too near zero to tell"}, "energy_over_that_at_4.4_Å_eV": {"rev-vdW-DF2": -0.6, "RPBE": -0.54, "BEEF-vdW": -0.6, "r²SCAN+rVV10": -0.54, "range": "0.06 eV, 11% of their mean size", "signs": "agree"}, "in_rev-vdW-DF2": {"move_off_the_site_Å": 0.09, "height_over_the_clean_face's_outermost_atoms_Å": 0.09, "nearest_neighbours_Å": {"Ir": [2.75, 2.75, 2.75, 2.76, 2.76, 2.76, 2.76, 2.76, 2.76]}, "bader_charge_e": 0.27, "largest_move_of_a_film_atom_Å": 0.03, "it_and_its_neighbours_Å": "Cu 0.00 0.00 0.09; Ir 0.00 -1.56 -2.18; Ir 1.35 0.78 -2.18; Ir -1.35 0.78 -2.18; Ir -1.37 2.39 -0.01; Ir -2.76 -0.01 -0.01; Ir 1.37 2.39 -0.01; Ir -1.38 -2.38 -0.01; Ir 1.38 -2.38 -0.01; Ir 2.76 -0.01 -0.01"}}, {"site_under_the_outermost_atoms_Å": 2.2, "the_guest_lies": "in the site", "formation_energy_eV": {"rev-vdW-DF2": 0.37, "RPBE": 0.31, "BEEF-vdW": 0.33, "r²SCAN+rVV10": 0.27, "range": "0.10 eV, 31% of their mean size", "signs": "agree"}, "energy_over_that_at_4.4_Å_eV": {"rev-vdW-DF2": -0.28, "RPBE": -0.28, "BEEF-vdW": -0.3, "r²SCAN+rVV10": -0.35, "range": "0.07 eV, 23% of their mean size", "signs": "agree"}, "in_rev-vdW-DF2": {"move_off_the_site_Å": 0.06, "height_over_the_clean_face's_outermost_atoms_Å": -2.24, "nearest_neighbours_Å": {"Ir": [2.68, 2.68, 2.68, 2.7, 2.7, 2.7, 2.73, 2.73, 2.73, 2.73, 2.73, 2.73]}, "bader_charge_e": 0.37, "largest_move_of_a_film_atom_Å": 0.05, "it_and_its_neighbours_Å": "Cu 0.00 0.00 -2.24; Ir 0.00 -1.58 -4.40; Ir -1.37 0.79 -4.40; Ir 1.37 0.79 -4.40; Ir -1.35 -0.78 -0.04; Ir 0.00 1.56 -0.04; Ir 1.35 -0.78 -0.04; Ir 1.37 2.37 -2.18; Ir 1.37 -2.37 -2.18; Ir 2.73 0.00 -2.19; Ir -2.73 0.00 -2.19; Ir -1.37 -2.37 -2.18; Ir -1.37 2.37 -2.18"}}, {"site_under_the_outermost_atoms_Å": 4.4, "the_guest_lies": "in the site", "formation_energy_eV": {"rev-vdW-DF2": 0.65, "RPBE": 0.6, "BEEF-vdW": 0.63, "r²SCAN+rVV10": 0.62, "range": "0.05 eV, 8% of their mean size", "signs": "agree"}, "in_rev-vdW-DF2": {"move_off_the_site_Å": 0.02, "height_over_the_clean_face's_outermost_atoms_Å": -4.41, "nearest_neighbours_Å": {"Ir": [2.72, 2.72, 2.72, 2.72, 2.72, 2.72, 2.74, 2.74, 2.74, 2.74, 2.74, 2.74]}, "bader_charge_e": 0.33, "largest_move_of_a_film_atom_Å": 0.02, "it_and_its_neighbours_Å": "Cu 0.00 0.00 -4.41; Ir 0.00 1.57 -2.19; Ir 1.36 -0.78 -2.19; Ir -1.36 -0.78 -2.19; Ir -1.37 0.79 -6.64; Ir 1.37 0.79 -6.64; Ir 0.00 -1.58 -6.64; Ir -1.37 -2.37 -4.41; Ir -1.37 2.37 -4.41; Ir -2.74 0.00 -4.41; Ir 2.74 0.00 -4.41; Ir 1.37 -2.37 -4.41; Ir 1.37 2.37 -4.41"}}], "run_times": ["rev-vdW-DF2 single points on a crystal at several volumes in VASP, 2 runs (1 atoms): 359 to 406 s each on 16 vCPUs (AMD EPYC).", "RPBE single points on a crystal at several volumes in VASP, 2 runs (1 atoms): 24 to 35 s each on 16 vCPUs (AMD EPYC).", "BEEF-vdW single points on a crystal at several volumes in VASP, 2 runs (1 atoms): 226 to 333 s each on 16 vCPUs (AMD EPYC, Intel Xeon).", "r²SCAN+rVV10 single points on a crystal at several volumes in VASP, 2 runs (1 atoms): 80 to 81 s each on 16 vCPUs (AMD EPYC).", "a search with the learned potential PET-MAD, 4 runs (54 atoms): 40 to 59 s each on 16 vCPUs (AMD EPYC).", "rev-vdW-DF2 relaxation of a slab in VASP, with the learned potential PET-MAD choosing the steps, 5 runs (54 atoms): 869 to 1,068 s each on 16 vCPUs (AMD EPYC).", "rev-vdW-DF2 single point on a slab in VASP, with Bader's charges by critic2, 4 runs (54 atoms): 385 to 473 s each on 16 vCPUs (AMD EPYC, Intel Xeon).", "RPBE, BEEF-vdW and r²SCAN+rVV10 single points on a slab in VASP, 4 runs (54 atoms): 1,483 to 3,103 s each on 16 vCPUs (AMD EPYC).", "rev-vdW-DF2 test for spin in VASP, 4 runs (54 atoms): 1,408 to 5,891 s each on 16 vCPUs (AMD EPYC)."]}